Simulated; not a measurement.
{"property": "hyperfine couplings of a paramagnetic defect, as ESR and ENDOR would see them", "host": "α-quartz SiO₂", "formula": "SiO2", "defect": "Ga on a site of Si next to P on a site of Si", "symbol": "Ga_Si–P_Si", "charge": -1, "spin_S": "1/2", "method": "Every coupling is calculated by DFT, and not measured, in the plane-wave PAW program VASP 6.6.1 (a patched build), with the tensors as in Szász, Hornos, Marsman and Gali (Phys. Rev. B 88, 075202). Each is under its method's name: the screened hybrid HSE06; DD-PBE0, an unscreened hybrid with a share of 1/ε∞ = 0.417 of exact exchange (with ε∞ from r²SCAN in our DFT code); the meta-GGA r²SCAN; or the GGA PBEsol. With less exact exchange a trapped carrier tends to spread further. The cell has 144 sites, on r²SCAN's lattice from our DFT code, with the Γ point alone, a cutoff of 405 eV and the PAW files Ga_d_GW, O, P_GW and Si_GW. The starting structure and the spin came from an earlier search over sites, shapes and spins, in r²SCAN and HSE06 in our DFT code. HSE06 relaxed it at that spin, aiming at forces under 0.05 eV/Å. Each method was then made self-consistent at that one structure and spin, from HSE06's orbitals. The contact term includes VASP's perturbative term for the core's polarisation at O, which VASP finds with a GGA's potential in every method. It leaves out the frozen core's polarisation at Ga, P and Si. The calculation is scalar-relativistic, with no spin–orbit coupling, and so has no g shift and no orbital term. It has no vibrations either. Nuclear spins, moments and abundances are from EasySpin's table, after Stone (IAEA INDC(NDS)-0658 and 0650).", "lab_check": "For nuclei other than transition-metal guests' own, the method passed its check against 73 measured couplings of 45 centres: HSE06's median error in a coupling's size was 7%, with 65 within 30%. DD-PBE0's was 7%, r²SCAN's 10% and PBEsol's 19%. HSE06's median error in 16 measured quadrupole couplings' sizes was 8%, and 58 of 71 centres had the point group of their source's model. Signs weren't checked, and many of the measured values were read from abstracts or from others' tables. Another 8 measured centres have no finished calculation.", "known_error": "In tests in HSE06 on a few centres, the largest coupling of the atom with the most spin changed by up to 7% in a cell twice as large (5 centres, in SiC, AlN, Si₃N₄ and HfO₂), by up to 3% with a higher cutoff and finer grids (9 centres), and by under 1% when relaxed further (10). In the first two of those tests, weaker couplings changed by up to 11% and 6%. All of those were at the Γ point. For five more centres in smaller cells of InGaZnO₄, In₂O₃ and ZnO, three of them at a mean-value point, the higher cutoff and finer grids changed none by over 4%. In narrower gaps the spin reaches further, and the errors are larger: for Se⁺ in Si, in PBEsol, 512 sites on a mesh changed the nearest Si's coupling by about 20%, and a weaker one by over a factor of two. Each PAW file was tested on a few small radicals or free ions, against all-electron X2C in PySCF in the same functional, with the coupling's operator by our own code. Each isotope below has VASP's error in a for the worst test with s-like spin, and for the worst with pure p or d spin, whose a comes from polarisation alone, where there was such a test. Those errors are percentages of the all-electron HSE06 value, and a positive one lies on the side away from zero. With p or d spin, much of r²SCAN's and PBEsol's difference from HSE06 in a is this error in the core's treatment, so b and the atoms' spins compare the functionals more fairly. The field gradients weren't tested in that way. Quadrupole couplings of B, Zn, Ga, Ge and In may be somewhat off. Searching 61 defects again, with three times the random moves, found a lower state at 7 of their 183 stable charges (4%).", "definitions": "Couplings are for H = S·A·I, with the state's whole spin S, and include the sign of the isotope's magnetic moment. The isotropic part a is the contact term. The axial part b is half of the dipolar principal value of largest size, so an axial tensor has a + 2b along its axis and a − b across it. At g = 2, 28.0 MHz splits a line by 1 mT. Vzz is the electric field gradient's principal value of largest size, and η is |Vxx − Vyy|/|Vzz|. In the methods other than HSE06, b and Vzz are from the principal values whose axes lie nearest to HSE06's. An atom's spin is the net spin, in electrons, of all the space that is nearer to it than to any other atom, so a vacancy's is shared among its neighbours. The parts by angular momentum are those within its PAW sphere, which misses much of a diffuse orbital and can take in some of a neighbour's. Places are in Å from the defect's middle. They and the axes are in the Cartesian frame of the primitive cell below. A small v is a vacancy.", "notes": ["In the search this charge was never the lowest, at any Fermi level in the gap, so it would be seen only out of equilibrium, as after light or irradiation."], "structure_in_HSE06": {"in_words": "One Ga lies on a 4-fold site of Si, with 4 O at 1.79 to 1.83 Å. One P lies on a 4-fold site of Si, with 4 O at 1.54 to 1.70 Å. Those two atoms are 3.14 Å apart.", "atoms_as_element_x_y_z_spin": ["Ga 1.27 0.07 -0.92 0.00", "P -1.27 -0.07 0.92 0.52", "O 0.17 -0.40 0.47 0.04", "O -1.78 -1.48 1.49 0.03", "O -2.06 -0.17 -0.58 0.17", "O -0.94 0.62 2.43 0.17", "O 0.70 1.64 -1.57 0.00", "O 2.94 0.31 -0.29 0.00", "O 1.28 -1.19 -2.20 0.00"]}, "spin_on_all_atoms_by_element": {"HSE06": {"Ga": 0.0, "O": 0.46, "P": 0.52, "Si": 0.01}, "DD-PBE0": {"Ga": 0.0, "O": 0.46, "P": 0.54, "Si": 0.01}, "r²SCAN": {"Ga": 0.0, "O": 0.46, "P": 0.52, "Si": 0.01}, "PBEsol": {"Ga": 0.0, "O": 0.49, "P": 0.49, "Si": 0.02}}, "isotopes": {"³¹P": {"I": "1/2", "γ/2π_MHz/T": 17.251, "natural_abundance_percent": 100.0, "tests_on_radicals": {"with s-like spin": {"all_electron_a_in_HSE06_MHz": 1159, "VASP's_error_percent": {"HSE06": 2, "r²SCAN": -4, "PBEsol": 3}}, "with pure p spin": {"all_electron_a_in_HSE06_MHz": 131, "VASP's_error_percent": {"HSE06": 14, "r²SCAN": -21, "PBEsol": 31}}, "VASP's_error_in_b_in_HSE06_percent": -1}}, "⁶⁹Ga": {"I": "3/2", "γ/2π_MHz/T": 10.248, "Q_barn": 0.171, "natural_abundance_percent": 60.108, "tests_on_radicals": {"with s-like spin": {"all_electron_a_in_HSE06_MHz": 1783, "VASP's_error_percent": {"HSE06": -1, "r²SCAN": -3, "PBEsol": 0}}, "with pure p spin": {"all_electron_a_in_HSE06_MHz": -310, "VASP's_error_percent": {"HSE06": 22, "r²SCAN": 31, "PBEsol": 5}}, "VASP's_error_in_b_in_HSE06_percent": -2}}, "¹⁷O": {"I": "5/2", "γ/2π_MHz/T": -5.774, "Q_barn": -0.0256, "natural_abundance_percent": 0.038, "tests_on_radicals": {"with s-like spin": {"all_electron_a_in_HSE06_MHz": -275, "VASP's_error_percent": {"HSE06": 3, "r²SCAN": 15, "PBEsol": 6}}, "with pure p spin": {"all_electron_a_in_HSE06_MHz": -58.8, "VASP's_error_percent": {"HSE06": 5, "r²SCAN": 69, "PBEsol": 19}}, "VASP's_error_in_b_in_HSE06_percent": 2}}, "²⁹Si": {"I": "1/2", "γ/2π_MHz/T": -8.465, "natural_abundance_percent": 4.6832, "tests_on_radicals": {"with s-like spin": {"all_electron_a_in_HSE06_MHz": -416, "VASP's_error_percent": {"HSE06": 1, "r²SCAN": -5, "PBEsol": 2}}, "with pure p spin": {"all_electron_a_in_HSE06_MHz": -145, "VASP's_error_percent": {"HSE06": 3, "r²SCAN": -15, "PBEsol": 8}}, "VASP's_error_in_b_in_HSE06_percent": -1}}}, "about_the_shells": "No symmetry was imposed on the runs. The approximate point group has those of the crystal's operations that keep the nearby atoms within 0.07 Å (0.2 Å in a flexible network, if its bonds match), and the main spins and their couplings within 15%, in HSE06 or on a mesh if one was run. Spins and tensors are averaged over it, since the supercell and its k-point often have less symmetry than the defect. Where they split like nuclei by more than that, the group found is too low. A shell is the nuclei of one element that lie about as far from the defect's middle and whose principal values match within about 5% of the largest, by symmetry or by chance. Its values are their mean, and its place, neighbours and axis are those of one of them. Only the defect's own atoms, those with the most spin and the most strongly coupled are given, and none that lies nearly as close to the defect's image in the next cell. The values are for one frozen structure, whose spin can be gathered on fewer atoms than ESR finds. A real centre that hops or tunnels between like distortions shows their average, and one on another of the host's sites may differ.", "approximate_point_group": "C1", "shells": [{"nucleus": "³¹P", "count": 1, "role": "the defect's own and the one with the most spin in HSE06", "place_Å": "-1.27 -0.07 0.92", "neighbours": "4 O at 1.54 to 1.70 Å", "spin_on_each_atom": {"HSE06": 0.524, "DD-PBE0": 0.536, "r²SCAN": 0.523, "PBEsol": 0.491}, "spin_in_its_sphere_in_HSE06": {"s": 0.141, "p": 0.178, "d": 0.038}, "isotropic_a_MHz": {"HSE06": 3148, "DD-PBE0": 3225, "r²SCAN": 3125, "PBEsol": 2985}, "axial_b_MHz": {"HSE06": 140, "DD-PBE0": 148, "r²SCAN": 137, "PBEsol": 122}, "principal_values_in_HSE06_MHz": [3428, 3026, 2989], "axis_of_b_in_HSE06": "-0.54 0.84 -0.02"}, {"nucleus": "⁶⁹Ga", "count": 1, "role": "the defect's own", "place_Å": "1.27 0.07 -0.92", "from_the_nearest_atom_with_the_most_spin_Å": 3.14, "neighbours": "4 O at 1.79 to 1.83 Å", "spin_on_each_atom": {"HSE06": 0.0, "DD-PBE0": 0.0, "r²SCAN": 0.0, "PBEsol": 0.001}, "isotropic_a_MHz": {"HSE06": -4.41, "DD-PBE0": -4.99, "r²SCAN": -4.11, "PBEsol": -2.23}, "axial_b_MHz": {"HSE06": 0.26, "DD-PBE0": 0.27, "r²SCAN": 0.28, "PBEsol": 0.28}, "principal_values_in_HSE06_MHz": [-4.92, -4.42, -3.88], "quadrupole_coupling_eQVzz/h_MHz": {"HSE06": 12.2, "DD-PBE0": 12.3, "r²SCAN": 11.9, "PBEsol": 12.0}, "η_in_HSE06": 0.65}, {"nucleus": "¹⁷O", "count": 1, "place_Å": "-0.94 0.62 2.43", "from_the_nearest_atom_with_the_most_spin_Å": 1.7, "neighbours": "1 Si at 1.61 Å and 1 P at 1.70 Å", "spin_on_each_atom": {"HSE06": 0.174, "DD-PBE0": 0.175, "r²SCAN": 0.173, "PBEsol": 0.172}, "spin_in_its_sphere_in_HSE06": {"s": 0.018, "p": 0.126}, "isotropic_a_MHz": {"HSE06": -157, "DD-PBE0": -163, "r²SCAN": -164, "PBEsol": -150}, "core's_part_of_a_in_HSE06_MHz": 20.4, "axial_b_MHz": {"HSE06": -27.6, "DD-PBE0": -28.0, "r²SCAN": -27.9, "PBEsol": -26.1}, "principal_values_in_HSE06_MHz": [-212, -130, -128], "axis_of_b_in_HSE06": "0.47 -0.14 0.87", "quadrupole_coupling_eQVzz/h_MHz": {"HSE06": -5.88, "DD-PBE0": -6.0, "r²SCAN": -5.68, "PBEsol": -5.57}, "η_in_HSE06": 0.6}, {"nucleus": "¹⁷O", "count": 1, "place_Å": "-2.06 -0.17 -0.58", "from_the_nearest_atom_with_the_most_spin_Å": 1.69, "neighbours": "1 Si at 1.61 Å and 1 P at 1.69 Å", "spin_on_each_atom": {"HSE06": 0.174, "DD-PBE0": 0.175, "r²SCAN": 0.174, "PBEsol": 0.173}, "spin_in_its_sphere_in_HSE06": {"s": 0.017, "p": 0.127}, "isotropic_a_MHz": {"HSE06": -151, "DD-PBE0": -157, "r²SCAN": -158, "PBEsol": -144}, "core's_part_of_a_in_HSE06_MHz": 20.7, "axial_b_MHz": {"HSE06": -28.0, "DD-PBE0": -28.4, "r²SCAN": -28.3, "PBEsol": -26.5}, "principal_values_in_HSE06_MHz": [-207, -124, -122], "axis_of_b_in_HSE06": "0.10 0.55 0.83", "quadrupole_coupling_eQVzz/h_MHz": {"HSE06": -6.05, "DD-PBE0": -6.17, "r²SCAN": -5.85, "PBEsol": -5.72}, "η_in_HSE06": 0.48}, {"nucleus": "¹⁷O", "count": 1, "place_Å": "-1.78 -1.48 1.49", "from_the_nearest_atom_with_the_most_spin_Å": 1.6, "neighbours": "1 P at 1.60 Å and 1 Si at 1.61 Å", "spin_on_each_atom": {"HSE06": 0.026, "DD-PBE0": 0.025, "r²SCAN": 0.025, "PBEsol": 0.03}, "spin_in_its_sphere_in_HSE06": {"s": 0.003, "p": 0.016}, "isotropic_a_MHz": {"HSE06": -26.8, "DD-PBE0": -24.2, "r²SCAN": -29.8, "PBEsol": -32.7}, "core's_part_of_a_in_HSE06_MHz": 2.47, "axial_b_MHz": {"HSE06": -4.12, "DD-PBE0": -4.06, "r²SCAN": -3.96, "PBEsol": -4.18}, "principal_values_in_HSE06_MHz": [-35.0, -22.8, -22.5], "axis_of_b_in_HSE06": "-0.28 0.95 -0.13", "quadrupole_coupling_eQVzz/h_MHz": {"HSE06": -7.58, "DD-PBE0": -7.72, "r²SCAN": -7.39, "PBEsol": -7.21}, "η_in_HSE06": 0.27}, {"nucleus": "¹⁷O", "count": 1, "place_Å": "0.17 -0.40 0.47", "from_the_nearest_atom_with_the_most_spin_Å": 1.54, "neighbours": "1 P at 1.54 Å and 1 Ga at 1.83 Å", "spin_on_each_atom": {"HSE06": 0.036, "DD-PBE0": 0.034, "r²SCAN": 0.034, "PBEsol": 0.04}, "spin_in_its_sphere_in_HSE06": {"s": 0.002, "p": 0.026}, "isotropic_a_MHz": {"HSE06": -16.5, "DD-PBE0": -15.6, "r²SCAN": -19.5, "PBEsol": -19.4}, "core's_part_of_a_in_HSE06_MHz": 4.66, "axial_b_MHz": {"HSE06": -6.46, "DD-PBE0": -6.36, "r²SCAN": -6.23, "PBEsol": -6.53}, "principal_values_in_HSE06_MHz": [-29.4, -10.4, -9.68], "axis_of_b_in_HSE06": "-0.58 0.81 -0.02", "quadrupole_coupling_eQVzz/h_MHz": {"HSE06": -7.17, "DD-PBE0": -7.29, "r²SCAN": -6.99, "PBEsol": -6.86}, "η_in_HSE06": 0.47}, {"nucleus": "¹⁷O", "count": 1, "place_Å": "-3.73 -1.26 -2.18", "from_the_nearest_atom_with_the_most_spin_Å": 4.13, "neighbours": "2 Si at 1.62 Å", "spin_on_each_atom": {"HSE06": 0.01, "DD-PBE0": 0.009, "r²SCAN": 0.011, "PBEsol": 0.013}, "spin_in_its_sphere_in_HSE06": {"s": 0.001, "p": 0.007}, "isotropic_a_MHz": {"HSE06": -5.58, "DD-PBE0": -5.0, "r²SCAN": -6.79, "PBEsol": -7.52}, "core's_part_of_a_in_HSE06_MHz": 1.24, "axial_b_MHz": {"HSE06": -1.76, "DD-PBE0": -1.64, "r²SCAN": -1.91, "PBEsol": -2.0}, "principal_values_in_HSE06_MHz": [-9.11, -3.87, -3.77], "axis_of_b_in_HSE06": "0.77 0.39 0.51", "quadrupole_coupling_eQVzz/h_MHz": {"HSE06": -4.95, "DD-PBE0": -5.04, "r²SCAN": -4.72, "PBEsol": -4.69}, "η_in_HSE06": 0.3}, {"nucleus": "²⁹Si", "count": 1, "place_Å": "-3.60 -0.14 -1.02", "from_the_nearest_atom_with_the_most_spin_Å": 3.03, "neighbours": "4 O at 1.61 to 1.62 Å", "spin_on_each_atom": {"HSE06": 0.004, "DD-PBE0": 0.003, "r²SCAN": 0.004, "PBEsol": 0.006}, "spin_in_its_sphere_in_HSE06": {"p": 0.001, "d": 0.002}, "isotropic_a_MHz": {"HSE06": 2.81, "DD-PBE0": 4.58, "r²SCAN": 2.98, "PBEsol": -0.18}, "axial_b_MHz": {"HSE06": -1.18, "DD-PBE0": -1.14, "r²SCAN": -1.16, "PBEsol": -1.2}, "principal_values_in_HSE06_MHz": [4.41, 3.59, 0.45], "axis_of_b_in_HSE06": "0.91 -0.34 -0.23"}], "agreement_between_methods": {"about": "Each is against HSE06. The overlap is 1 − Σ|s − s′|/Σ(|s| + |s′|) over all atoms, and is 1 where their spins are the same. The counts and the mean are over the shells above that have a principal value of 5 MHz or more in HSE06, and the mean is of the changes' sizes, in the principal value whose axis lies nearest to that of HSE06's largest.", "DD-PBE0": {"overlap_of_the_atoms'_spins": 0.99, "shells_with_the_same_sign_of_a": "6 of 6", "same_strongest_shell": true, "mean_change_in_the_largest_principal_value_percent": 5}, "r²SCAN": {"overlap_of_the_atoms'_spins": 0.99, "shells_with_the_same_sign_of_a": "6 of 6", "same_strongest_shell": true, "mean_change_in_the_largest_principal_value_percent": 7}, "PBEsol": {"overlap_of_the_atoms'_spins": 0.96, "shells_with_the_same_sign_of_a": "6 of 6", "same_strongest_shell": true, "mean_change_in_the_largest_principal_value_percent": 12}}, "host_crystal": {"space_group": "P3_221", "primitive_cell_Å": ["4.9192 0.0000 0.0000", "-2.4596 4.2602 0.0000", "0.0000 0.0000 5.4160"], "supercell_matrix": [[-2, 1, 0], [-2, -3, 0], [2, 1, 2]], "nearest_image_Å": 13}, "run_times": ["a rough start in PBEsol or PBEsol+U, an HSE06 relaxation, and the couplings in HSE06 and then in the three other methods, in VASP (144 atoms): 5,304 s on 16 vCPUs (AMD EPYC)."]}